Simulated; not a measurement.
{"series": "A surface atom takes its neighbour's end group and leaves with two (the earlier steps: 1 × F₂; the group that moves: F)", "what_changes": "the surface and its site", "about": "These values are gathered from the members' own records, and the series may have further members that aren't given here. A pair of members is compared in the methods that have both. The methods disagree on it if two put it in opposite orders, each by more than any stated margin, and it's otherwise too close to tell if one is within that margin. Signs are counted likewise. A percentage is null where the mean size is within the margin. Agreement between methods doesn't show that they're right.", "quantities": [{"quantity": "the largest rise on the whole way from the reactants to the products, any desorption included, in eV", "methods_and_checks": ["Plane-wave PAW DFT on slabs in VASP 6.6.1, with no zero-point terms. A learned potential proposed the structures, r²SCAN+rVV10 converged them, and any other method is a single point on those. Against seven measured activation energies of eliminations from silanes, halodisilanes and germanes in the gas, r²SCAN+rVV10 with zero-point terms was off by 0.18 eV on average (8%), and missed our mark on the changes between like reactions (0.28 eV off, or about 100% of their mean size). On those molecules ωB97M-V (7%) and CCSD(T) (5%) met our marks. Taking SiF₂, SiCl₂, GeCl₂ or GeBr₂ out of a whole dimer on a perfect (100) terrace needed about twice the energy that their measured desorption temperatures imply (2.1 eV or 93% more, for an assumed prefactor of 10¹⁴ per second), which missed our mark, so a real face probably loses them by another route. These checks, and any counts of repeated searches, are from calculations in our DFT code, another code. The quickest 26 of 28 steps that were searched afresh in both codes had the same sort of outcome, though in one a search found only a part of the path. Their r²SCAN+rVV10 barriers and other energies differed by a mean 0.018 eV (under 2%), and by at most 0.05 eV but for two reaction energies (0.13 and 0.28 eV), whose searches probably found different products. The other 2 weren't compared. RPBE has no dispersion term, so can put a state that dispersion binds, as it does a large adsorbed molecule, far too high. The methods' agreement is therefore also counted without it."], "members": [{"member": "bare Si₀.₅Ge₀.₅(100), with buckled dimers (p(2×2)); Ge", "note": "Its own record lists a doubt.", "r²SCAN+rVV10": 4.68, "HSE06-D3(BJ)": 4.88, "rev-vdW-DF2": 3.87, "RPBE": 3.37}, {"member": "bare Si₀.₅Ge₀.₅(100), with buckled dimers (p(2×2)); Si", "note": "Its own record lists a doubt.", "r²SCAN+rVV10": 3.33, "HSE06-D3(BJ)": 3.39, "rev-vdW-DF2": 2.62, "RPBE": 2.35}], "agreement": {"margin": 0.03, "all methods but RPBE": {"on_each_member's_sign": {"agree": 2, "disagree": 0}, "on_each_pair's_order": {"agree": 1, "disagree": 0}}, "all methods": {"on_each_member's_sign": {"agree": 2, "disagree": 0}, "on_each_pair's_order": {"agree": 1, "disagree": 0}}, "HSE06-D3(BJ) against r²SCAN+rVV10": {"on_each_member's_sign": {"agree": 2, "disagree": 0}, "on_each_pair's_order": {"agree": 1, "disagree": 0}, "mean_difference": 0.13, "mean_absolute_difference_as_percent_of_the_mean_size": 3.2, "mean_absolute_difference_in_changes_between_members_as_percent_of_their_mean_size": 10.4}, "rev-vdW-DF2 against r²SCAN+rVV10": {"on_each_member's_sign": {"agree": 2, "disagree": 0}, "on_each_pair's_order": {"agree": 1, "disagree": 0}, "mean_difference": -0.76, "mean_absolute_difference_as_percent_of_the_mean_size": 19.0, "mean_absolute_difference_in_changes_between_members_as_percent_of_their_mean_size": 7.4}, "RPBE against r²SCAN+rVV10": {"on_each_member's_sign": {"agree": 2, "disagree": 0}, "on_each_pair's_order": {"agree": 1, "disagree": 0}, "mean_difference": -1.14, "mean_absolute_difference_as_percent_of_the_mean_size": 28.6, "mean_absolute_difference_in_changes_between_members_as_percent_of_their_mean_size": 24.4}}}, {"quantity": "the reaction energy, in eV", "methods_and_checks": ["Plane-wave PAW DFT on slabs in VASP 6.6.1, with no zero-point terms. A learned potential proposed the structures, r²SCAN+rVV10 converged them, and any other method is a single point on those. Against seven measured activation energies of eliminations from silanes, halodisilanes and germanes in the gas, r²SCAN+rVV10 with zero-point terms was off by 0.18 eV on average (8%), and missed our mark on the changes between like reactions (0.28 eV off, or about 100% of their mean size). On those molecules ωB97M-V (7%) and CCSD(T) (5%) met our marks. Taking SiF₂, SiCl₂, GeCl₂ or GeBr₂ out of a whole dimer on a perfect (100) terrace needed about twice the energy that their measured desorption temperatures imply (2.1 eV or 93% more, for an assumed prefactor of 10¹⁴ per second), which missed our mark, so a real face probably loses them by another route. These checks, and any counts of repeated searches, are from calculations in our DFT code, another code. The quickest 26 of 28 steps that were searched afresh in both codes had the same sort of outcome, though in one a search found only a part of the path. Their r²SCAN+rVV10 barriers and other energies differed by a mean 0.018 eV (under 2%), and by at most 0.05 eV but for two reaction energies (0.13 and 0.28 eV), whose searches probably found different products. The other 2 weren't compared. RPBE has no dispersion term, so can put a state that dispersion binds, as it does a large adsorbed molecule, far too high. The methods' agreement is therefore also counted without it."], "members": [{"member": "bare Si₀.₅Ge₀.₅(100), with buckled dimers (p(2×2)); Ge", "note": "Its own record lists a doubt. It's to the lowest product found. The path's own is +4.68 eV in r²SCAN+rVV10. The lowest product also has Ge36–Si49 formed, which its energy includes.", "r²SCAN+rVV10": 4.57, "HSE06-D3(BJ)": 4.78, "rev-vdW-DF2": 3.72, "RPBE": 3.21}, {"member": "bare Si₀.₅Ge₀.₅(100), with buckled dimers (p(2×2)); Si", "note": "Its own record lists a doubt.", "r²SCAN+rVV10": 3.33, "HSE06-D3(BJ)": 3.39, "rev-vdW-DF2": 2.6, "RPBE": 2.16}], "agreement": {"margin": 0.03, "all methods but RPBE": {"on_each_member's_sign": {"agree": 2, "disagree": 0}, "on_each_pair's_order": {"agree": 1, "disagree": 0}}, "all methods": {"on_each_member's_sign": {"agree": 2, "disagree": 0}, "on_each_pair's_order": {"agree": 1, "disagree": 0}}, "HSE06-D3(BJ) against r²SCAN+rVV10": {"on_each_member's_sign": {"agree": 2, "disagree": 0}, "on_each_pair's_order": {"agree": 1, "disagree": 0}, "mean_difference": 0.135, "mean_absolute_difference_as_percent_of_the_mean_size": 3.4, "mean_absolute_difference_in_changes_between_members_as_percent_of_their_mean_size": 12.1}, "rev-vdW-DF2 against r²SCAN+rVV10": {"on_each_member's_sign": {"agree": 2, "disagree": 0}, "on_each_pair's_order": {"agree": 1, "disagree": 0}, "mean_difference": -0.79, "mean_absolute_difference_as_percent_of_the_mean_size": 20.0, "mean_absolute_difference_in_changes_between_members_as_percent_of_their_mean_size": 9.7}, "RPBE against r²SCAN+rVV10": {"on_each_member's_sign": {"agree": 2, "disagree": 0}, "on_each_pair's_order": {"agree": 1, "disagree": 0}, "mean_difference": -1.27, "mean_absolute_difference_as_percent_of_the_mean_size": 32.0, "mean_absolute_difference_in_changes_between_members_as_percent_of_their_mean_size": 15.3}}}]}